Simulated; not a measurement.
{"formula": "HfZrO4", "space_group": "Cmmm", "property": "a dopant's or impurity's charge states, levels and formation energy", "of": {"defect": "Si on Zr's site"}, "series": ["Guests on Zr's site in HfZrO4 (Cmmm)", "Si on Zr's site in different crystals"], "results": {"r²SCAN": {"method": {"name": "r²SCAN supercell at one k-point, searched from several starting structures in PBEsol, corrected for its size, and set against HSE06's band edges, with the energies of the states that are stable or nearly so from a larger supercell of 144 atoms", "program": "VASP 6.6.1 for the supercells and the alignment of the band edges, and our DFT code for the host's permittivities, gap in HSE06 and competing phases, with our own scripts for the search, the relaxations and the size correction", "known_error": "As it's run here, against 16 measured levels of s and p elements on a site (12 in Si or Ge), this method was 0.09 eV off on average, or 7% of the gap (34% at worst), where guessing mid-gap is 31% off. That passed our mark. It gave no value for 2 more. The tests of the method as it's run here weren't blind: the calculation, and our rules for which values count, were refined after results on those cases had been seen, though nothing was fitted to them. Localised holes have come out as much as 0.8 eV too deep, which for Zn in Ga₂O₃ was 108% of the measured depth. Formation energies were checked only for 8 interstitial 3d metals in Si, and were 0.43 eV (16%) from measured ones on average, and mostly too low.", "formation_energies": "They are VASP's, all lowered by 0.11 eV, which is our DFT code's difference from it on single points at a charge of 0, each with its own elements. That is because VASP's PAW files here are lighter."}, "values": {"host_band_gap_in_HSE06_eV": 5.3, "stable_charges": [2, 1, 0], "further_charges_may_be_stable": true, "transition_levels": [{"charges": "+2/+1", "above_valence_band_eV": null, "below_conduction_band_eV": null}, {"charges": "+1/0", "rests_on": "the carrier's orbital in the distorted cell without it, which avoids self-interaction", "above_valence_band_eV": 0.99, "below_conduction_band_eV": 4.3, "kind": "hole localised at the defect"}], "formation_energy_with_fermi_level_at_valence_band_top_eV": {"+2": 1.21, "+1": 1.3, "0": 2.3}, "formation_energy_with_fermi_level_in_mid_gap_eV": 2.3, "growth_for_these_energies": {"favours_the_defect": "most", "chemical_potentials_from_elements_at_0_K_eV": {"Si": -7.11, "Zr": -9.04}, "in_equilibrium_with": ["the phases into which the crystal would decompose, in its place", "solid ZrSiO₄ from the Materials Project", "solid ZrO₂ from the Materials Project"]}, "unpaired_electrons": {"+2": 0, "+1": 1, "0": 0}, "capture_of_a_carrier": {"charge_before": 1, "captures": "electron", "zero_phonon_line_eV": 4.3, "relaxation_energy_eV": 1.3, "mean_phonon_energy_meV": 55, "huang_rhys_factor": 23.5, "classical_barrier_to_nonradiative_capture_eV": 1.74, "emission_peak_if_radiative_eV": 3.01, "emission_width_at_300_K_eV": 0.71}}, "bader_charges": {"method": "Bader's partition of r²SCAN's density in our DFT code, on VASP's structures and spins, in units of e. They are usually much smaller than formal charges.", "by_the_cell's_charge": {"+2": {"guest": 3.31, "atom_that_it_replaces": 2.72, "nearest_neighbours": [{"element": "O", "count": 6, "mean_charge": -1.26, "in_the_perfect_crystal": -1.36}]}, "0": {"guest": 3.26, "atom_that_it_replaces": 2.72, "nearest_neighbours": [{"element": "O", "count": 6, "mean_charge": -1.47, "in_the_perfect_crystal": -1.36}]}, "−1": {"guest": 3.25, "atom_that_it_replaces": 2.72, "nearest_neighbours": [{"element": "O", "count": 6, "mean_charge": -1.47, "in_the_perfect_crystal": -1.36}]}}}, "second_code": {"method": "Our DFT code repeated the stable states in r²SCAN as single points on VASP's structures and spins, with its own PAW files and its own energies of the elements. It then searched each for a lower electronic state, with the spin free and the atoms held. The structures, the band edges, any change in a larger supercell and any hydrogen-like estimate are taken from the first calculation, so those aren't checked. For a localised carrier only the closed shell at its structure was repeated, since its energy is taken from that.", "levels_above_valence_band": {"(+1/0)": {"VASP_eV": 0.99, "dft_eV": 1.0, "difference_as_percent_of_the_gap": 0.1}}, "formation_energy_from_the_elements_in_mid_gap": {"VASP_eV": 4.34, "dft_eV": 4.24, "difference_as_percent": -2.5}, "search_by_charge": {"+2": "It found no state more than 0.05 eV lower.", "0": "It found no state more than 0.05 eV lower.", "−1": "It found no state more than 0.05 eV lower."}}}, "HSE06": {"method": {"name": "HSE06 supercell at one k-point, with the atoms relaxed from where r²SCAN left them after a search in PBEsol, and corrected for its size, with r²SCAN's changes of energy in a larger supercell of 144 atoms", "program": "Our DFT code, after the semilocal runs in VASP 6.6.1, with our own scripts for the search, the relaxations and the size correction", "known_error": "As it's run here, against 18 measured levels of s and p elements on a site (13 in Si or Ge), this method was 0.08 eV off on average, or 9% of the gap (36% at worst), and mostly too high, where guessing mid-gap is 32% off. That passed our mark. The tests of the method as it's run here weren't blind: the calculation, and our rules for which values count, were refined after results on those cases had been seen, though nothing was fitted to them. It usually binds a localised hole less deeply than the study in r²SCAN does."}, "values": {"host_band_gap_eV": 5.36, "stable_charges": null, "transition_levels": [{"charges": "+4/0", "above_valence_band_eV": 0.74, "below_conduction_band_eV": 4.62}, {"charges": "0/-1", "above_valence_band_eV": null, "below_conduction_band_eV": null}, {"charges": "-1/-2", "above_valence_band_eV": null, "below_conduction_band_eV": null}]}}, "DD-RSH-CAM": {"method": {"name": "DD-RSH-CAM supercell at one k-point, with the atoms relaxed from where r²SCAN left them after a search in PBEsol, and corrected for its size, with r²SCAN's changes of energy in a larger supercell of 144 atoms", "program": "Our DFT code, after the semilocal runs in VASP 6.6.1, with our own scripts for the search, the relaxations and the size correction", "known_error": "As it's run here, against 16 measured levels of s and p elements on a site (13 in Si or Ge), this method was 0.10 eV off on average, or 10% of the gap (42% at worst), and mostly too high, where guessing mid-gap is 31% off. That passed our mark. It gave no value for 2 more. The tests of the method as it's run here weren't blind: the calculation, and our rules for which values count, were refined after results on those cases had been seen, though nothing was fitted to them. Localised holes have come out over 1 eV too deep, which for Li in MgO is over 150% of the measured depth."}, "values": {"host_band_gap_eV": 6.52, "stable_charges": null, "transition_levels": [{"charges": "+4/+1", "above_valence_band_eV": 1.58, "below_conduction_band_eV": 4.94}, {"charges": "+1/0", "above_valence_band_eV": 1.8, "below_conduction_band_eV": 4.72}, {"charges": "0/-1", "above_valence_band_eV": null, "below_conduction_band_eV": null}, {"charges": "-1/-2", "above_valence_band_eV": null, "below_conduction_band_eV": null}], "capture_of_a_carrier": {"charge_before": 1, "captures": "electron", "zero_phonon_line_eV": 4.72, "relaxation_energy_eV": 1.62, "mean_phonon_energy_meV": 55, "huang_rhys_factor": 29.7, "classical_barrier_to_nonradiative_capture_eV": 1.49, "emission_peak_if_radiative_eV": 3.11, "emission_width_at_300_K_eV": 0.79}}}}, "formation_energy_from_the_elements_in_mid_gap": {"about": "The guest comes from its element at 0 K, and any atom that it replaces returns to its own, so no compound limits their chemical potentials. The Fermi level is in the middle of HSE06's gap, and each method has its own lowest charge there. The elements have r²SCAN's structures and magnetic orders in each method, but for weak moments and moves worth under 0.05 eV, and any change that r²SCAN found in a larger supercell is added in each. Unless it's noted otherwise, the r²SCAN and rev-vdW-DF2 values are VASP's, shifted by our DFT code's difference from it on single points in r²SCAN. The HSE06 value comes from the same code and supercells as its levels, with no dispersion forces. The rev-vdW-DF2 value comes from single points in VASP on r²SCAN's structures and spins, at each charge within 0.5 eV of the lowest in r²SCAN. HSE06's and rev-vdW-DF2's formation energies haven't been checked against measurements. HSE06's value rests on elemental Zr, and a hybrid is poorly suited to a metal with partly filled d bands.", "r²SCAN": {"program": "VASP, shifted towards our DFT code", "charge": 0, "energy_eV": 4.24}, "HSE06": {"program": "our DFT code", "charge": 0, "energy_eV": 4.32, "by_charge_with_fermi_level_at_valence_band_top_eV": {"+4": 1.36, "0": 4.32}}, "rev-vdW-DF2": {"program": "VASP, shifted towards our DFT code", "charge": 0, "energy_eV": 3.74}, "agreement": {"on_the_sign": "they agree", "spread_eV": 0.58, "spread_as_percent_of_the_mean_size": 14}}, "explaining_quantities": {"about": "These are for the first supercell, and the charges that came out stable, except those whose energy is only an estimate. Each functional relaxes from the last one's structure, and stops once it's predicted to gain under 8 meV more (16 in r²SCAN, after its first step), so distances may be a few hundredths of an Å off its own minimum, or still the last one's. One k-point can split bonds that should be equal, by as much as 6% for a soft centre in a narrow gap, and so a splitting of that size doesn't show a real distortion. A guest's move off its site may be false too. Orbitals are Kohn–Sham ones at the supercell's one k-point, which misses the band edges, and count from that functional's own valence-band top with no correction for the cell's charge, so they aren't transition levels. The nearest atoms needn't all be bonded.", "host_band_edges_on_r²SCAN's_structure_with_the_mean_potentials_aligned": {"r²SCAN": {"valence_band_top_eV": 0.0, "conduction_band_bottom_eV": 4.17}, "HSE06": {"valence_band_top_eV": -0.7, "conduction_band_bottom_eV": 4.59}}, "host_static_permittivity_in_r²SCAN_principal_values": [27.3, 30.3, 32.2], "r²SCAN": {"moments_and_shares": "within VASP's atomic spheres", "nearest_atoms_of_the_replaced_atom_Å": {"O": [2.11, 2.11, 2.11, 2.11, 2.11, 2.11]}, "by_charge": {"+2": {"nearest_atoms_Å": {"O": [1.73, 1.73, 1.85, 1.87, 1.9, 1.91]}, "guest_off_its_site_Å": 0.3, "largest_move_of_a_host_atom_Å": 0.93, "the_cell's_moment_μB": 0, "highest_filled_orbital": {"eV": -0.01, "percent_on_the_guest": 0}, "lowest_empty_orbital": {"eV": 3.14, "percent_on_the_guest": 0}}, "+1": {"nearest_atoms_Å": {"O": [1.81, 1.84, 1.84, 1.84, 1.84, 1.95]}, "guest_off_its_site_Å": 0.13, "largest_move_of_a_host_atom_Å": 0.29, "percent_of_the_trapped_carrier_on_the_guest": 0}, "0": {"no_atom_moved_in_this_functional": true, "nearest_atoms_Å": {"O": [1.86, 1.86, 1.87, 1.88, 1.91, 1.94]}, "guest_off_its_site_Å": 0.01, "largest_move_of_a_host_atom_Å": 0.25, "the_cell's_moment_μB": 0, "highest_filled_orbital": {"eV": 0.05, "percent_on_the_guest": 0}, "lowest_empty_orbital": {"eV": 4.07, "percent_on_the_guest": 4}}, "-1": {"is_settled": false, "nearest_atoms_Å": {"O": [1.83, 1.83, 1.84, 1.85, 1.91, 2.02]}, "guest_off_its_site_Å": 0.04, "largest_move_of_a_host_atom_Å": 0.29, "the_cell's_moment_μB": 1, "moment_on_the_guest_μB": 0.03, "highest_filled_orbital": {"eV": 3.82, "percent_on_the_guest": 3}, "lowest_empty_orbital": {"eV": 4.23, "percent_on_the_guest": 2}}}}, "HSE06": {"moments_and_shares": "Hirshfeld's and Voronoi's, in our DFT code", "nearest_atoms_of_the_replaced_atom_Å": {"O": [2.1, 2.1, 2.1, 2.1, 2.11, 2.11]}, "by_charge": {"+4": {"is_settled": false, "nearest_atoms_Å": {"O": [1.62, 1.63, 1.72, 2.45], "Zr": [2.8]}, "guest_off_its_site_Å": 0.78, "largest_move_of_a_host_atom_Å": 1.46, "the_cell's_moment_μB": 0, "highest_filled_orbital": {"eV": -0.09, "percent_on_the_guest": 0}, "lowest_empty_orbital": {"eV": 5.07, "percent_on_the_guest": 1}}, "0": {"is_settled": false, "nearest_atoms_Å": {"O": [1.85, 1.85, 1.86, 1.86, 1.91, 1.93]}, "guest_off_its_site_Å": 0.01, "largest_move_of_a_host_atom_Å": 0.26, "the_cell's_moment_μB": 0, "highest_filled_orbital": {"eV": 0.06, "percent_on_the_guest": 0}, "lowest_empty_orbital": {"eV": 5.25, "percent_on_the_guest": 3}}, "-1": {"is_settled": false, "nearest_atoms_Å": {"O": [1.82, 1.82, 1.83, 1.83, 1.9, 2.02]}, "guest_off_its_site_Å": 0.04, "largest_move_of_a_host_atom_Å": 0.3, "the_cell's_moment_μB": 1, "moment_on_the_guest_μB": 0.03, "highest_filled_orbital": {"eV": 4.4, "percent_on_the_guest": 2}, "lowest_empty_orbital": {"eV": 5.38, "percent_on_the_guest": 2}}, "-2": {"is_settled": false, "nearest_atoms_Å": {"O": [1.81, 1.84, 1.85, 2.6, 2.67, 2.68]}, "guest_off_its_site_Å": 0.44, "largest_move_of_a_host_atom_Å": 0.32, "the_cell's_moment_μB": 0, "highest_filled_orbital": {"eV": 3.76, "percent_on_the_guest": 46}, "lowest_empty_orbital": {"eV": 5.5, "percent_on_the_guest": 0}}}}, "DD-RSH-CAM": {"moments_and_shares": "Hirshfeld's and Voronoi's, in our DFT code", "nearest_atoms_of_the_replaced_atom_Å": {"O": [2.09, 2.09, 2.09, 2.09, 2.11, 2.11]}, "by_charge": {"+4": {"is_settled": false, "nearest_atoms_Å": {"O": [1.59, 1.62, 1.62, 1.69, 2.44], "Zr": [2.78]}, "guest_off_its_site_Å": 0.8, "largest_move_of_a_host_atom_Å": 1.48, "the_cell's_moment_μB": 0, "highest_filled_orbital": {"eV": -0.09, "percent_on_the_guest": 0}, "lowest_empty_orbital": {"eV": 6.29, "percent_on_the_guest": 1}}, "+1": {"is_settled": false, "nearest_atoms_Å": {"O": [1.77, 1.83, 1.83, 1.83, 1.83, 2.02]}, "guest_off_its_site_Å": 0.19, "largest_move_of_a_host_atom_Å": 0.29, "the_cell's_moment_μB": 1, "moment_on_the_guest_μB": 0.01, "highest_filled_orbital": {"eV": -0.09, "percent_on_the_guest": 0}, "lowest_empty_orbital": {"eV": 4.02, "percent_on_the_guest": 0}}, "0": {"is_settled": false, "nearest_atoms_Å": {"O": [1.84, 1.85, 1.85, 1.86, 1.91, 1.93]}, "guest_off_its_site_Å": 0.01, "largest_move_of_a_host_atom_Å": 0.26, "the_cell's_moment_μB": 0, "highest_filled_orbital": {"eV": 0.07, "percent_on_the_guest": 0}, "lowest_empty_orbital": {"eV": 6.4, "percent_on_the_guest": 4}}, "-1": {"is_settled": false, "nearest_atoms_Å": {"O": [1.81, 1.81, 1.82, 1.82, 1.91, 2.03]}, "guest_off_its_site_Å": 0.05, "largest_move_of_a_host_atom_Å": 0.3, "the_cell's_moment_μB": 1, "moment_on_the_guest_μB": 0.02, "highest_filled_orbital": {"eV": 4.8, "percent_on_the_guest": 2}, "lowest_empty_orbital": {"eV": 6.51, "percent_on_the_guest": 1}}, "-2": {"is_settled": false, "nearest_atoms_Å": {"O": [1.81, 1.84, 1.85, 2.67, 2.76, 2.77]}, "guest_off_its_site_Å": 0.48, "largest_move_of_a_host_atom_Å": 0.39, "the_cell's_moment_μB": 0, "highest_filled_orbital": {"eV": 3.98, "percent_on_the_guest": 50}, "lowest_empty_orbital": {"eV": 6.67, "percent_on_the_guest": 0}}}}}, "structure": {"host": {"relaxed_in": "r²SCAN", "relaxed_by": "our DFT code", "cell": {"a": 6.855, "b": 6.871, "c": 3.238}, "sites": [["Hf", "2a", 0, 0, 0], ["Zr", "2c", 0.5, 0, 0.5], ["O", "4g", 0.3043, 0, 0], ["O", "4j", 0, 0.1935, 0.5]], "starting_structure": "a calculated one from the Materials Project"}, "defect_in_r²SCAN": {"supercell_vectors_Å": [[6.855, -6.871, 0.0], [-6.855, -6.871, 0.0], [0.0, 0.0, -9.715]], "the_16_nearest_atoms_from_the_guest_by_charge_Å": {"+2": [["O", -0.16, 1.72, -0.08], ["O", 1.12, -0.25, 1.29], ["O", 1.14, -0.08, -1.45], ["O", -0.54, -1.7, -0.58], ["O", -1.34, -0.16, 1.33], ["O", -1.27, -0.56, -1.32], ["Zr", -0.22, -0.29, 3.1], ["Zr", 0.08, -0.25, -3.32], ["Hf", -0.16, 3.12, 1.56], ["O", 3.35, 1.09, -0.05], ["Hf", -0.16, 3.17, -1.68], ["Hf", 3.26, -0.24, 1.54], ["Hf", 3.25, -0.23, -1.65], ["O", -0.15, 1.81, 3.18], ["O", 3.31, -1.57, -0.07], ["O", -3.54, 1.07, -0.11]], "+1": [["O", 0.0, -1.81, 0.0], ["O", -1.23, 0.11, 1.36], ["O", -1.23, 0.11, -1.37], ["O", 1.23, 0.11, 1.36], ["O", 1.23, 0.11, -1.37], ["O", 0.0, 1.95, 0.0], ["Zr", 0.0, 0.15, -3.18], ["Zr", 0.0, 0.15, 3.18], ["Hf", 0.0, -3.22, 1.61], ["Hf", 0.0, -3.22, -1.61], ["O", -3.45, -1.21, 0.0], ["O", 3.45, -1.21, 0.0], ["Hf", -3.36, 0.12, 1.59], ["Hf", -3.36, 0.12, -1.59], ["Hf", 3.36, 0.12, 1.59], ["Hf", 3.36, 0.12, -1.59]], "0": [["O", -1.24, 0.01, 1.39], ["O", -1.24, 0.0, -1.39], ["O", 1.25, 0.01, 1.39], ["O", 1.25, 0.01, -1.4], ["O", 0.01, -1.91, 0.0], ["O", 0.0, 1.94, 0.0], ["Zr", 0.01, 0.01, 3.19], ["Zr", 0.01, 0.01, -3.19], ["O", -3.44, -1.32, 0.0], ["O", -3.44, 1.34, 0.0], ["O", 3.45, -1.32, 0.0], ["O", 3.45, 1.34, -0.01], ["Hf", 0.01, -3.34, -1.6], ["Hf", 0.01, -3.34, 1.6], ["Hf", -3.35, 0.01, -1.6], ["Hf", -3.35, 0.01, 1.59]], "-1, not settled": [["O", -1.24, 0.04, -1.34], ["O", 1.24, 0.04, 1.35], ["O", 1.23, 0.04, -1.37], ["O", -1.23, 0.04, 1.38], ["O", 0.0, -1.91, 0.0], ["O", 0.0, 2.02, 0.0], ["Zr", -0.05, 0.04, -3.21], ["Zr", 0.05, 0.04, 3.21], ["O", -3.44, -1.29, 0.0], ["O", 3.44, -1.29, 0.0], ["Hf", 0.0, -3.31, -1.6], ["Hf", 3.32, 0.04, -1.6], ["Hf", -3.32, 0.04, 1.6], ["Hf", 0.0, -3.31, 1.6], ["Hf", -3.33, 0.04, -1.59], ["Hf", 3.34, 0.04, 1.59]]}}}, "notes": {"on all the methods": ["Charges from +4 to −2 were calculated, in a supercell of 72 atoms whose images lie 9.7 Å apart. There, at one mean-value k-point, away from Γ, VASP relaxed 101 defect structures with PBEsol, and then, with r²SCAN, the best at each charge that the defect held. A relaxation stops, often at its first step in the second functional, once it is predicted to gain under 4 meV more in the first or 8 meV in the second (16 after its first step), and that gain is counted. One that runs out of steps may have up to 50 meV left. The size correction (after Kumagai and Oba) uses a static permittivity of 27 to 32 by axis. Of the structures in PBEsol, 60 began from random distortions, at charges of +4, +3, +2, +1, 0, −1 and −2, and 15 of these came to no usable end. Where PBEsol left other forms near the best there, the lowest few were relaxed in r²SCAN too. Last, three in PBEsol began from the best structure of a nearby charge. That stage, with its finds carried to nearby charges, lowered the first supercell's own state by 0.62 eV at +3. Since the first supercell's size can decide between close structures, one more of them, at a charge of −1, was relaxed in r²SCAN in a larger one too. No clearly lower state came of that.", "An electron that might trap itself beside it wasn't sought.", "Only the nearest neighbours are listed, so longer bonds may be left out.", "Every value leaves out spin–orbit coupling, which in r²SCAN hardly changes the host's gap.", "The host was relaxed with its symmetry kept. On a coarser k-mesh that both codes took, VASP's gap with the supercell's PAW files differs from our DFT code's in HSE06 by −0.014 eV (−0.3%), and in DD-RSH-CAM by −0.007 eV (−0.1%).", "DD-RSH-CAM's share of exact exchange comes from the electronic permittivity in r²SCAN, and wasn't made self-consistent. Fitted to the screening in the random-phase approximation on r²SCAN's bands, its inverse range is 1.44 Å⁻¹.", "The search can still miss a lower structure. In 91 settled defects of a random sample, twelve further random starting structures at each charge that they held lowered the least energy at some Fermi level by over 0.1 eV in 11, in r²SCAN's first supercell. The median of those falls was 0.4 eV (17% of the gap), and the largest 1.9 eV. Counting unstable charges too, 27 of 424 states fell by over 0.1 eV. This record's values include no such further random structures.", "To scale any error here, 0.1 eV is 1.9% of this crystal's gap in HSE06. The tests and other runs of ours that the methods' notes cite mostly used earlier builds of the programs."], "on r²SCAN": ["Aligned by the mean electrostatic potential, HSE06's valence-band top lies 0.70 eV below r²SCAN's, and its conduction-band bottom 0.42 eV above r²SCAN's, whose gap is 4.17 eV with the supercell's settings. Unless it is said below, a deep level stays put while those edges move, so its depth changes by that edge's shift.", "With r²SCAN, VASP also relaxed the states that are stable or nearly so in a larger supercell, of 144 atoms whose images lie 13.7 Å apart, and corrected them likewise. That changed their energies by +0.09 eV at +2, −0.03 eV at +1, −0.07 eV at +1 with the hole trapped, −0.07 eV at 0, +0.04 eV at −1 and +0.07 eV at −2. The results include those changes, while the structures and the relaxation that follows a capture are the first cell's. Any other charge takes the change of the nearest one that was repeated without a trapped carrier. Counting from the valence-band top, the first cell alone gave (+2/+1) unsettled at 0.26 eV; (+1/0) at 0.99 eV; (0/−1) at 4.69 eV. Not all of that is settled. A still larger cell might move (0/−1) by up to as much again, either way.", "The level (+2/+1) isn't settled, since if the localised hole comes out too deep, it comes out too near the valence band. The crossing (+2/0) doesn't depend on that, and lies 0.55 eV above the valence-band top. At the level (+1/0) the hole is localised on a single O (one with 2 Hf and 1 Si neighbours). Its energy is taken from the orbital that it empties, in the distorted cell with that orbital filled, since r²SCAN would spread it out, and moves with the valence-band top from r²SCAN to HSE06.", "At a charge of 0, it has 6 O at 1.86 to 1.94 Å, where Zr had 6 O at 2.10 Å. At a charge of −1, with one unpaired electron and 65% of the atoms' spin on two Zr, it has 6 O at 1.83 to 2.02 Å, where Zr had 6 O at 2.10 Å. At a charge of +2, it has 6 O at 1.73 to 1.91 Å, where Zr had 6 O at 2.10 Å, and lies 0.3 Å off the site, and one O atom has moved 0.9 Å off its site, and two O have formed a bond of 1.54 Å. At a charge of +1 the defect has the localised hole. 77% of its orbital is on one O. The O's bond to Si, of 1.94 Å, lengthens by 0.01 Å, and its 2 bonds to Hf, of 2.14 Å, lengthen by 0.24 Å.", "At a charge of −2 it or the atoms near it can rearrange, but the best such structure that was found misses being stable by 0.13 eV where it comes nearest: it has 3 O at 1.81 to 1.85 Å, where Zr had 6 O at 2.10 Å (of which 3 O are now 2.62 to 2.67 Å away), and lies 0.4 Å off the site.", "These energies put the crystal 53 meV per atom above its competing phases of other formulas, so it is taken as level with them, which narrows the chemical potentials' range or fixes them.", "At a charge of +1 the defect can capture an electron from the conduction-band bottom, which frees 4.30 eV. The atoms then move, by 3.6 amu^½ Å in mass-weighted distance, and give 1.30 eV to phonons, so the emission peaks at 3.01 eV. Of that relaxation, 0.35 eV is the correction for the cell's size, mostly for the ions' polarisation beyond it. The motion and its forces are only those within the cell. By the forces that set off that motion, the phonons' mean energy is 55 meV, and so the Huang–Rhys factor is 24. That makes the band 0.63 eV wide at half its height in the cold, and 0.71 eV at 300 K. The two states' parabolas cross 1.7 eV up, which is the classical barrier to capture without light. Any error in HSE06's gap passes into these energies. Stiff modes rule the phonons' mean energy, so the Huang–Rhys factor is a lower bound. The electron is taken from its band's edge, though by this method it first traps itself in this crystal, by 0.37 eV, which would lower the zero-phonon line by as much. In our tests of an earlier version of this method in GaN, emission peaks were 0.15 to 0.9 eV too low, or 4 to 26% of its gap.", "These further numbers aren't settled. A state at a charge of +3 isn't counted, since this method can't put a further, loosely held hole on the same footing as the trapped first one. If it is counted, then by r²SCAN's own states, at +4, +3, +2, +1, 0, −1 and −2, without the trapped one, (+3/+1) lies 0.46 eV above the valence-band top.", "At a charge of −1, but for the move of the conduction-band bottom to HSE06's, electrons are bound hardly more deeply than in the perfect crystal, if at all, and may lie on the host. So that charge isn't counted. By this method a hole also traps itself in the perfect crystal, by 0.34 eV, so no more than the rest of its depth binds it to the defect. Whether a charge more negative than 0 is stable isn't known, since that turns on an energy that this method can't give.", "These numbers aren't settled, and are only for information. With the Fermi level at the valence-band top, the formation energy came out at 7.10 eV at a charge of −1 and 12.53 eV at −2. Counted from the valence-band top, the runs put the level (+2/+1) at 0.10 eV and the level (0/−1) at 4.80 eV.", "O₂ is taken as no richer than at 1000 K and 1 bar, and all else is at 0 K. No growth is in equilibrium with so unstable a crystal. ", "HSE06 often makes so wide a gap too narrow, by a few tenths of an eV or, in the widest, by over 2 eV, so levels may lie further from one edge or both than is given, and one just inside the true gap may be missed. The edges' error also passes into the formation energies of charged states, and of those with a shallow or localised carrier.", "At a charge of +2, some of the holes are in a bond between the host's own O atoms. In r²SCAN the lowest such bond that we found in the perfect crystal, calculated likewise, has its own level (+2/0) 0.01 eV above the valence-band top.", "The chemical potentials rest on energies at 0 K in r²SCAN, by our DFT code, of the elements, the host and any competing phases, each relaxed within its symmetry and searched for lower magnetic states in small cells. Those phases were picked from lists of known and predicted crystals by earlier calculations and learned potentials' estimates, so one may have been missed. Unmeasured cells that seem to be only the host with a little of the guest weren't counted.", "The formation energy depends only on the difference between the two chemical potentials, and other pairs may give the same.", "Between the charges +2 and 0 this Si's Bader charge changes by only 0.05 e, so the carriers that make that difference probably lie mostly on the host's atoms.", "Between the charges 0 and −1 this Si's Bader charge changes by only 0.01 e, so the carriers that make that difference probably lie mostly on the host's atoms.", "This Si has no valence electron left to give once the defect's charge is 0, so at +2 the further holes are on the host's atoms."], "on HSE06": ["Our DFT code then relaxed the perfect cell and eight of the defect's structures in HSE06, on the same lattice. The perfect cell's atoms moved by up to 0.01 Å, which gained 0.09 eV, and the defect's structures were given the same moves beforehand. The valence-band top and the gap of 5.36 eV are HSE06's by our DFT code for the crystal's own cell, whose atoms were relaxed likewise, but on a k-mesh and with its symmetry kept. That widened the gap by 0.06 eV.", "The study in r²SCAN has these doubts. At a charge of −1, but for the move of the conduction-band bottom to HSE06's, electrons are bound hardly more deeply than in the perfect crystal, if at all, and may lie on the host. So that charge isn't counted. By this method a hole also traps itself in the perfect crystal, by 0.34 eV, so no more than the rest of its depth binds it to the defect. Whether a charge more negative than 0 is stable isn't known, since that turns on an energy that this method can't give. The hybrid started only from its structures, so a level beside a charge of −1 isn't settled here either.", "At each structure's end our DFT code searched for a lower electronic state, with the net spin free. The atoms were held in that search, so it can miss a state that is lower only once they have moved. For the states that count it found none more than 0.03 eV lower.", "With r²SCAN, VASP also relaxed the states that are stable or nearly so in a larger supercell, of 144 atoms whose images lie 13.7 Å apart, and corrected them likewise. That changed their energies by +0.09 eV at +2, −0.07 eV at +1, −0.07 eV at 0, +0.04 eV at −1 and +0.07 eV at −2. HSE06 wasn't run in that cell, and its energies at those charges are given the same changes. A still larger cell might move a level by up to as much again, either way. Any other charge takes the change of the nearest one that was repeated without a trapped carrier. Where its own hole is spread and not trapped, that state takes the change of the one without it.", "As the Fermi level rises through the gap, the defect's charge seems to go from +4 to 0, then −1, then −2. (+4/0) lies 0.74 eV above the valence-band top and 4.62 eV below the conduction-band bottom. It takes more than one electron at once (negative U), and there the charge +3 lies 0.15 eV higher, +2 lies 0.04 eV higher and +1 lies 0.00 eV higher. (0/−1) isn't settled, and came out 5.01 eV above the valence-band top and 0.35 eV below the conduction-band bottom. (−1/−2) isn't settled, and came out 5.35 eV above the valence-band top and 0.01 eV below the conduction-band bottom.", "Counting from the valence-band top, the study from r²SCAN's energies, in HSE06's gap of 5.30 eV on r²SCAN's structure, has (+2/+1) unsettled at 0.10 eV; (+1/0) at 0.99 eV; (0/−1) at 4.80 eV. That study's energy at a charge of +1 isn't plain r²SCAN's, whose self-interaction tends to spread a carrier. The trapped hole's energy is taken from its orbital, as calculated in the same structure without that carrier. Not all of that study's levels are settled.", "At a charge of 0, it has 6 O at 1.85 to 1.93 Å, where Zr had 6 O at 2.10 Å. At a charge of −1, with one unpaired electron and 66% of the atoms' spin on two Zr, it has 6 O at 1.82 to 2.02 Å, where Zr had 6 O at 2.10 Å. At a charge of −2, it has 3 O at 1.81 to 1.85 Å, where Zr had 6 O at 2.10 Å (of which 3 O are now 2.60 to 2.68 Å away), and lies 0.4 Å off the site. At a charge of +4, it has 4 O at 1.60 to 1.72 Å, where Zr had 6 O at 2.10 Å (of which 2 O are now 2.45 to 2.98 Å away), and lies 0.8 Å off the site, and 2 O atoms have moved 1.2 to 1.5 Å off their sites, and two O have formed a bond of 1.39 Å.", "At a charge of +2 it can rearrange, but the best such structure that was found misses being stable by 0.04 eV where it comes nearest: it has 6 O at 1.72 to 1.90 Å, where Zr had 6 O at 2.10 Å, and lies 0.3 Å off the site, and one O atom has moved 0.9 Å off its site, and two O have formed a bond of 1.50 Å.", "The defect's own relaxation in HSE06 gained 1.92 eV at +4, 0.27 eV at +3, 0.03 eV at +2, 0.01 eV at +1, 0.01 eV at 0, 0.02 eV at −1 and 0.02 eV at −2. With self-interaction taken out, the study in r²SCAN traps a hole 0.99 eV from the valence-band top, at a charge of +1. Methods can differ by half an eV or more on such a carrier, even on one structure.", "The following capture's numbers are only for information, and aren't settled, since one of its two states isn't counted as stable. At a charge of +4 the defect can capture an electron from the conduction-band bottom, which frees 4.47 eV. The atoms then move, by 7.1 amu^½ Å in mass-weighted distance, and give 4.04 eV to phonons, so the emission peaks at 0.43 eV. Of that relaxation, 0.33 eV is the correction for the cell's size, mostly for the ions' polarisation beyond it. The motion and its forces are only those within the cell. Any error in HSE06's gap passes into these energies. So this capture's relaxation may include a step from one well to another, which one pair of parabolas doesn't describe, and no phonon energy, Huang–Rhys factor, barrier or width is given. This capture is at the level (+4/+3), 0.89 eV above the valence-band top and 4.47 eV below the conduction-band bottom. That isn't among the levels above, since the state at a charge of +3 misses being stable by 0.15 eV where it comes nearest. In that state, with one unpaired electron and 66% of the atoms' spin on one O, it has 6 O at 1.68 to 1.98 Å, where Zr had 6 O at 2.10 Å, and lies 0.4 Å off the site, and one O atom has moved 1.1 Å off its site, and two O have formed a bond of 1.46 Å.", "That near the conduction-band bottom, and at so high a charge, (−1/−2) may not lie in the gap at all, given the error of the correction for the cell's size.", "HSE06 often makes so wide a gap too narrow, by a few tenths of an eV or, in the widest, by over 2 eV, so levels may lie further from one edge or both than is given, and one just inside the true gap may be missed.", "At a charge of +4, some of the holes are in a bond between the host's own O atoms. In HSE06 the lowest such bond that we found in the perfect crystal, calculated likewise, has its own level (+2/0) 0.17 eV above the valence-band top. To move two of the defect's holes into one far away would cost 1.19 eV at +4 (by that bond's energy in the first supercell). The perfect crystal wasn't tried with several such bonds, which may attract each other, so a level at which a second one forms may still be the host's.", "This Si has no valence electron left to give once the defect's charge is 0, so at +4 the further holes are on the host's atoms."], "on DD-RSH-CAM": ["Our DFT code then relaxed the perfect cell and eight of the defect's structures in DD-RSH-CAM, on the same lattice. The perfect cell's atoms moved by up to 0.02 Å, which gained 0.13 eV, and the defect's structures were given the same moves beforehand. The valence-band top and the gap of 6.52 eV are DD-RSH-CAM's by our DFT code for the crystal's own cell, whose atoms were relaxed likewise, but on a k-mesh and with its symmetry kept. That widened the gap by 0.09 eV. DD-RSH-CAM's share of exact exchange falls from 100% at short range to 22% at long range, which is the inverse of the crystal's electronic permittivity, and is half way between at 0.3 Å. Where a band edge is made of d levels whose shell isn't full, DD-RSH-CAM's gap can be far too wide: by 1 to 3 eV in the monoxides from MnO to NiO (Liu et al., 2020, J. Phys.: Condens. Matter 32, 015502). In our tests it is 0.7 eV too wide in TiO₂, whose shell is empty, and in LiCoO₂, whose cobalt has no moment, it is 6.5 eV where HSE06 gives 4.2.", "The study in r²SCAN has these doubts. At a charge of −1, but for the move of the conduction-band bottom to HSE06's, electrons are bound hardly more deeply than in the perfect crystal, if at all, and may lie on the host. So that charge isn't counted. By this method a hole also traps itself in the perfect crystal, by 0.34 eV, so no more than the rest of its depth binds it to the defect. Whether a charge more negative than 0 is stable isn't known, since that turns on an energy that this method can't give. The hybrid started only from its structures, so a level beside a charge of −1 isn't settled here either.", "At each structure's end our DFT code searched for a lower electronic state, with the net spin free. The atoms were held in that search, so it can miss a state that is lower only once they have moved. For the states that count it found none more than 0.03 eV lower.", "With r²SCAN, VASP also relaxed the states that are stable or nearly so in a larger supercell, of 144 atoms whose images lie 13.7 Å apart, and corrected them likewise. That changed their energies by +0.09 eV at +2, −0.07 eV at +1, −0.07 eV at 0, +0.04 eV at −1 and +0.07 eV at −2. DD-RSH-CAM wasn't run in that cell, and its energies at those charges are given the same changes. A still larger cell might move a level by up to as much again, either way. Any other charge takes the change of the nearest one that was repeated without a trapped carrier. Where its own hole is spread and not trapped, that state takes the change of the one without it.", "As the Fermi level rises through the gap, the defect's charge seems to go from +4 to +1, then 0, then −1, then −2. (+4/+1) lies 1.58 eV above the valence-band top and 4.94 eV below the conduction-band bottom. It takes more than one electron at once (negative U), and there the charge +3 lies 0.20 eV higher and +2 lies 0.22 eV higher. (+1/0) lies 1.80 eV above the valence-band top and 4.72 eV below the conduction-band bottom. (0/−1) isn't settled, and came out 5.79 eV above the valence-band top and 0.73 eV below the conduction-band bottom. (−1/−2) isn't settled, and came out 5.86 eV above the valence-band top and 0.66 eV below the conduction-band bottom.", "Counting from the valence-band top, the study from r²SCAN's energies, in HSE06's gap of 5.3 eV, has (+2/+1) unsettled at 0.10 eV; (+1/0) at 0.99 eV; (0/−1) at 4.80 eV. That puts (+1/0) 4.30 eV and (0/−1) 0.50 eV below HSE06's conduction-band bottom. That study's energy at a charge of +1 isn't plain r²SCAN's, whose self-interaction tends to spread a carrier. The trapped hole's energy is taken from its orbital, as calculated in the same structure without that carrier. Not all of that study's levels are settled.", "At a charge of 0, it has 6 O at 1.84 to 1.93 Å, where Zr had 6 O at 2.09 Å. At a charge of +1, with one unpaired electron and 88% of the atoms' spin on one O, it has 6 O at 1.77 to 2.02 Å, where Zr had 6 O at 2.09 Å. At a charge of −1, with one unpaired electron and 69% of the atoms' spin on two Zr, it has 6 O at 1.81 to 2.03 Å, where Zr had 6 O at 2.09 Å. At a charge of −2, it has 3 O at 1.81 to 1.85 Å, where Zr had 6 O at 2.09 Å (of which 3 O are now 2.67 to 2.77 Å away), and lies 0.5 Å off the site. At a charge of +4, it has 4 O at 1.59 to 1.69 Å, where Zr had 6 O at 2.09 Å (of which 2 O are now 2.44 to 2.97 Å away), and lies 0.8 Å off the site, and 2 O atoms have moved 1.3 to 1.5 Å off their sites, and two O have formed a bond of 1.37 Å.", "At a charge of +2 it can rearrange, but the best such structure that was found misses being stable by 0.22 eV where it comes nearest: it has 6 O at 1.70 to 1.90 Å, where Zr had 6 O at 2.09 Å, and lies 0.3 Å off the site, and one O atom has moved 1.0 Å towards the defect's site, and two O have formed a bond of 1.47 Å.", "The defect's own relaxation in DD-RSH-CAM gained 3.27 eV at +4, 0.54 eV at +3, 0.08 eV at +2, 0.06 eV at +1, 0.01 eV at 0, 0.03 eV at −1 and 0.07 eV at −2. With self-interaction taken out, the study in r²SCAN traps a hole 0.99 eV from the valence-band top, at a charge of +1. Methods can differ by half an eV or more on such a carrier, even on one structure.", "At a charge of +1 the defect can capture an electron from the conduction-band bottom, which frees 4.72 eV. The atoms then move, by 4.2 amu^½ Å in mass-weighted distance, and give 1.62 eV to phonons, so the emission peaks at 3.11 eV. Of that relaxation, 0.38 eV is the correction for the cell's size, mostly for the ions' polarisation beyond it. The motion and its forces are only those within the cell. By the forces that set off that motion, the phonons' mean energy is 55 meV, and so the Huang–Rhys factor is 30. That makes the band 0.70 eV wide at half its height in the cold, and 0.79 eV at 300 K. The two states' parabolas cross 1.5 eV up, which is the classical barrier to capture without light. Any error in DD-RSH-CAM's gap passes into these energies. Stiff modes rule the phonons' mean energy, so the Huang–Rhys factor is a lower bound. This hybrid's light, as it's calculated here, wasn't checked against measurement.", "The search can miss holes that are trapped on separate anions, and the hybrid was given a further start for them only where its notes say so, on one choice of atoms. So a state with several holes may lie lower than any here, by some tenths of an eV or more, which would move or add levels on the valence band's side.", "At a charge of +4, some of the holes are in a bond between the host's own O atoms. In DD-RSH-CAM the lowest such bond that we found in the perfect crystal, calculated likewise, has its own level (+2/0) 0.93 eV above the valence-band top. To move two of the defect's holes into one far away would cost 1.54 eV at +4 (by that bond's energy in the first supercell). The perfect crystal wasn't tried with several such bonds, which may attract each other, so a level at which a second one forms may still be the host's.", "This Si has no valence electron left to give once the defect's charge is 0, so at +4 the further holes are on the host's atoms."]}, "run_times": ["HSE06 single point, with a search for lower states, in our DFT code, 2 runs (72 atoms): 493 to 567 s each on 8 vCPUs (AMD EPYC).", "HSE06 relaxation, with a search for lower states, in our DFT code, 10 runs (72 atoms): 308 to 4,166 s each on 8 vCPUs (AMD EPYC, Intel Xeon).", "HSE06 band edges of the host in our DFT code (6 atoms): 9 s on 16 vCPUs (AMD EPYC).", "HSE06 relaxation of the host's own cell in our DFT code (6 atoms): 38 s on 8 vCPUs (Intel Xeon).", "HSE06 band edges of the host in our DFT code (6 atoms): 15 s on 8 vCPUs (AMD EPYC).", "DD-RSH-CAM single point, with a search for lower states, in our DFT code, 2 runs (72 atoms): 762 to 894 s each on 8 vCPUs (AMD EPYC, Intel Xeon).", "DD-RSH-CAM relaxation, with a search for lower states, in our DFT code, 10 runs (72 atoms): 475 to 7,446 s each on 8 vCPUs (AMD EPYC, Intel Xeon).", "DD-RSH-CAM band edges of the host in our DFT code (6 atoms): 15 s on 16 vCPUs (AMD EPYC).", "DD-RSH-CAM relaxation of the host's own cell in our DFT code (6 atoms): 37 s on 8 vCPUs (AMD EPYC).", "DD-RSH-CAM band edges of the host in our DFT code (6 atoms): 45 s on 8 vCPUs (Intel Xeon).", "HSE06 single point of a reference in our DFT code, 2 runs (2 atoms): 11 to 41 s each on 8 vCPUs (AMD EPYC).", "r²SCAN single point, with a search for lower states, in our DFT code, 5 runs (72 atoms): 51 to 287 s each on 8 vCPUs (AMD EPYC, Intel Xeon).", "r²SCAN single point of a reference in our DFT code, 2 runs (2 atoms): 3 to 8 s each on 8 vCPUs (AMD EPYC).", "G₀W₀ of the host in our DFT code (6 atoms): 7 s on 16 vCPUs (AMD EPYC).", "G₀W₀ of a doped supercell in our DFT code (72 atoms): 203 s on 16 vCPUs (Intel Xeon)."]}